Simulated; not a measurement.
{"molecule": "ZnH(SH)", "what": "The cross section and rate for the ionisation of hydrido(sulfanyl)zinc by electrons, with its polarisability, in the gas", "formula": "H2SZn", "ligands": {"SH": "sulfanyl"}, "about": "Each species is calculated as one molecule in vacuum, in its lowest form found. Molecules are chosen to fill series, and some have never been made.", "series": ["The ions of MH(SH), in the gas", "The ions of Zn(SH)X, in the gas", "The ions of ZnHX, in the gas", "The ions of ZnH₂₋ₙ(SH)ₙ, in the gas"], "method": {"structure": "The lowest form found of the neutral, a singlet, from starts that the learned potential OrbMol-v2 proposed. It was relaxed in ωB97X-D3(BJ), in PySCF.", "cross_section": "The binary-encounter-Bethe (BEB) model of Kim and Rudd (Phys. Rev. A 50, 3954), a formula with no fitted constant, on the binding and kinetic energies of Hartree–Fock orbitals from PySCF 2.15.1. Those are in def2-TZVP. The level with the largest share (96%) of the orbital that ωB97X-D3(BJ)'s ion lacks is moved to ωB97M-V's vertical ionisation energy, as is any that lies above that, and the others keep Hartree–Fock's energies, which are often too deep. The rates depend strongly on those levels, so they're rougher than the peak. It's the total over all the ions that a collision gives, but leaves out excitation followed by autoionisation. Orbitals of like energies are listed together. Atoms beyond Ne have that basis uncontracted, and SBKJC core potentials, after Huo and Kim (Chem. Phys. Lett. 319, 576). Ionisation from those cores is left out.", "on_G₀W₀'s_levels": "The same sum, on ωB97X-D3(BJ)'s orbitals in that basis, with their binding energies from PySCF's G₀W₀ (density-fitted, by analytic continuation), and with no level moved. Each estimates a band of the photoelectron spectrum, without spin–orbit coupling, though beyond about 20 eV a real band often breaks up into satellites. Levels that DFT puts deeper than 40 eV only keep DFT's energies, and are marked so. A level's make-up is Löwdin's, in the free atoms' orbitals.", "dipole_and_polarisability": "ωB97M-V without its VV10 term, in PySCF, with all electrons in x2c-TZVPPall and diffuse functions. The polarisability is the electronic part alone, from the dipole in small static fields."}, "checks_against_measurements": ["On 13 measured peak cross sections of main-group molecules (etchants, CO2 and halides of Si, Ga, Ge and Sn), BEB on Hartree–Fock's levels is off by a mean of 1.54 Å² (20.6%), and it misses the limits that were set beforehand (20% in values, 50% in their differences, and 85% of those with the right sign). Its mean signed error is -9.8%, and its largest is 3.71 Å². Its differences between related molecules are 38% off, and 10 of the 11 that are clearly not zero have the right sign. On those 13, BEB on G₀W₀'s levels is off by 22.7%, and misses the limits too. On 7 more (alcohols, oxides of nitrogen and C2H2), which are too few to judge, the two are off by 12.5% and 20.6%, or 16.1% and 19.5% with a rough value for SiMe4.", "The rates, and the cross sections away from the peak, aren't checked.", "On 240 measured photoelectron bands up to 20 eV, of 50 small closed-shell molecules with no metal (matched in order), G₀W₀ is off by a mean of 0.24 eV (1.6%) and at most 1.0 eV, which passes the limit of 3% that was set beforehand. On 58 measured first bands of closed shells, many with heavy atoms, G₀W₀ is off by a mean of 0.15 eV (1.3%) and at most 0.5 eV, which passes the limit of 3% that was set beforehand. Radicals' aren't checked.", "On 16 measured polarisabilities (of hydrides, halides, three metallocenes and OsO4), ωB97M-V is off by a mean of 0.31 Å³ (3.6%), which passes the limit of 6% that was set beforehand, as do its trends. It had no case like this one, so this counts as unchecked."], "vertical_ionisation_energy_eV": {"ωB97M-V": 9.73, "PBE0-D3(BJ)": 9.67, "r²SCAN-D4": 9.68, "B2GP-PLYP-D3(BJ)": 9.66, "CCSD(T)": 9.75}, "Hartree–Fock_orbitals_[binding_eV,kinetic_eV,electrons]": [[10.0, 19.7, 2, "moved to the ionisation energy"], [11.0, 19.2, 2], [12.7, 23.4, 2], [14.4, 24.0, 2], [22.0, 269.0, 2], [22.3, 301.3, 8], [25.7, 27.9, 2], [106.9, 151.2, 6], [159.2, 79.2, 2]], "BEB_cross_section_Å²": {"10 eV": 0.0487, "12 eV": 0.563, "15 eV": 1.71, "20 eV": 3.49, "30 eV": 5.62, "50 eV": 7.15, "70 eV": 7.33, "100 eV": 7.0, "200 eV": 5.58, "500 eV": 3.45, "1000 eV": 2.18}, "its_peak": {"eV": 66, "Å²": 7.34}, "BEB_rate_coefficient_for_Maxwellian_electrons_m³_per_s": {"kT = 2 eV": {"value": 2.8e-16, "with_the_methods'_highest_and_lowest_ionisation_energies": [2.8e-16, 2.9e-16]}, "kT = 3 eV": {"value": 2.2e-15, "with_the_methods'_highest_and_lowest_ionisation_energies": [2.1e-15, 2.2e-15]}, "kT = 5 eV": {"value": 1.3e-14, "with_the_methods'_highest_and_lowest_ionisation_energies": [1.3e-14, 1.3e-14]}, "kT = 10 eV": {"value": 5.9e-14, "with_the_methods'_highest_and_lowest_ionisation_energies": [5.9e-14, 5.9e-14]}}, "on_G₀W₀'s_levels": {"G₀W₀_levels_[binding_eV,kinetic_eV,electrons,make-up]": [[9.8, 22.2, 2, "97% S 3p"], [10.8, 19.8, 2, "65% S 3p, 30% H 1s"], [12.5, 33.2, 2, "36% H 1s, 33% Zn 4s"], [13.9, 36.4, 2, "53% S 3p, 24% H 1s"], [17.8, 262.3, 2, "88% Zn 3d"], [17.8, 301.8, 8, "99% Zn 3d"], [22.2, 17.1, 2, "73% S 3s"], [91.2, 150.6, 6, "100% Zn 3p", "DFT's"], [138.4, 78.8, 2, "99% Zn 3s", "DFT's"]], "BEB_cross_section_Å²": {"10 eV": 0.0397, "12 eV": 0.562, "15 eV": 1.71, "20 eV": 3.47, "30 eV": 5.8, "50 eV": 7.47, "70 eV": 7.74, "100 eV": 7.47, "200 eV": 6.08, "500 eV": 3.83, "1000 eV": 2.44}, "its_peak": {"eV": 69, "Å²": 7.74}, "BEB_rate_coefficient_for_Maxwellian_electrons_m³_per_s": {"kT = 2 eV": 2.8e-16, "kT = 3 eV": 2.2e-15, "kT = 5 eV": 1.3e-14, "kT = 10 eV": 6e-14}, "agreement": "Its first level, at 9.76 eV, is within 1% of ωB97M-V's vertical ionisation energy. Its peak is 5% above that on Hartree–Fock's levels, and its rate at kT = 3 eV is within 1% of theirs."}, "in_ωB97M-V": {"dipole_moment_D": 1.18, "mean_polarisability_Å³": 7.32}, "atoms_in_ωB97X-D3(BJ)_Å": "Zn 0.000 0.000 0.000; H 1.362 -0.485 -0.498; S -1.919 0.708 0.715; H -2.584 -0.340 0.205", "run_times": ["ωB97X-D3(BJ) relaxations of a neutral species, with its vibrations, and its single points in four functionals and with spin–orbit coupling, and its ions at that structure, its Hartree–Fock orbitals and its dipole in small fields, in PySCF (4 atoms): 84 s on 4 vCPUs (AMD EPYC).", "ωB97X-D3(BJ) single points of a neutral and its cation, with the neutral's Hartree–Fock orbitals and G0W0 levels, in PySCF (4 atoms): 22 s on 4 vCPUs (Intel Xeon)."]}